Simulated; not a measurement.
{"formula": "Y6Co2In", "space_group": "Immm", "property": "orbital make-up of the electronic states", "method": {"name": "r²SCAN, with Löwdin's projections of the states", "program": "our DFT code", "known_error": "In our tests on 61 crystals, our DFT code and VASP agreed within 0.05 eV on a centre and 1 point on a share nine times in ten, but another choice of orbitals often changes a share by 10 to 60% of itself, and typically moves a centre by 0.1 eV, or by 0.3 for an early metal's d and 0.7 for a metal's p."}, "notes": ["Our DFT code projects the states on free atoms' orbitals, made orthogonal by Löwdin's method, and our own script averages over energy, so counts and shares are approximate.", "A shell's centre is the mean energy of the middle 80% of its filled states, over all its element's atoms, and its marks are the means around their 10% and 90% points. Its count includes its share of the bonds, so a formally empty shell has one too.", "Energies are from the Fermi level, and states are counted down to −12 eV, or −17 for Y 4d, In 5s and In 5p. A shell may have gaps between its marks, so its centre is a mean and needn't be a level. Weight in a distant band can pull a mark far out, and the centre too.", "Densities of states are of both spins, and are converged to about 5%, except beside narrow peaks and in dips. Those at the Fermi level are averaged over about 0.1 eV, so beside a steep edge they take in its tail.", "The rest of the states lies in shells that aren't named, such as most elements' outer s, or in no orbital, as between the atoms. Most metals' empty p shells aren't projected on, so their neighbours' counts and shares take in part of that weight.", "The d shell of Y is wide enough to take in part of the neighbours' states, so its weight in the filled states and at the Fermi level can be too high.", "These states are calculated without spin–orbit coupling, which would split In 5p.", "The remaining notes are on the crystal's structure and ground state.", "r²SCAN puts the magnetic metals Cr, Fe and Co too low in energy beside many of their compounds, so one that has been made can seem unstable, most of all where that element is among its competing phases.", "r²SCAN can give a metal moments that are too large, or that the real one lacks, and can choose the wrong order."], "values": {"filled_shells": {"Y 4d": {"electrons_per_atom": 2.0, "centre_eV": -1.44, "lower_mark_eV": -3.3, "upper_mark_eV": -0.3}, "Co 3d": {"electrons_per_atom": 7.9, "centre_eV": -1.93, "lower_mark_eV": -3.2, "upper_mark_eV": -0.7}, "In 5s": {"electrons_per_atom": 1.2, "centre_eV": -5.69, "lower_mark_eV": -6.3, "upper_mark_eV": -3.4}, "In 5p": {"electrons_per_atom": 2.7, "centre_eV": -1.63, "lower_mark_eV": -3.2, "upper_mark_eV": -0.5}}, "states_at_the_fermi_level_per_eV_per_atom": 0.67, "mean_states_per_eV_per_atom_in_ranges_from_the_fermi_level": {"−1.5 to 0 eV": 1.05, "−0.3 to 0 eV": 0.67, "0 to 0.3 eV": 0.63, "0 to 1.5 eV": 1.2}, "shares_at_the_fermi_level_percent": {"Y 4d": 61, "Co 3d": 19, "In 5p": 4, "the rest": 15}, "states_at_the_fermi_level_per_eV_per_atom_of_its_element": {"Y 4d": 0.61, "Co 3d": 0.56, "In 5s": 0.023, "In 5p": 0.27}}, "structure": {"cell": {"a": 9.554, "b": 9.715, "c": 10.022}, "sites": [["Y", "8l", 0, 0.2869, 0.2276], ["Y", "8m", 0.2012, 0, 0.1827], ["Y", "8n", 0.2897, 0.3142, 0], ["Co", "4g", 0, 0.1148, 0], ["Co", "4i", 0, 0, 0.3922], ["In", "2b", 0, 0.5, 0.5], ["In", "2d", 0.5, 0, 0.5]], "relaxed_in": "r²SCAN", "starting_structure": "a calculated one from the Materials Project"}, "ground_state": {"method": "r²SCAN", "program": "our DFT code", "energy_above_hull_meV_per_atom": 13, "magnetic_order": "ferrimagnetic"}, "notes_on_the_results": {"notes": ["Within 1.5 eV of the Fermi level the density of states, per eV and atom and averaged over about 0.1 eV, is highest (1.69) at +1.15 eV. Within 1.5 eV of the Fermi level it is lowest (0.53) at +0.30 eV."]}, "run_times": {"this_property": ["Our DFT code, r²SCAN single point with density of states (18 atoms, 5×5×5 k-mesh, 10×10×10 k-mesh for the density of states, spin-polarised): 3.1 min on 16 vCPUs (AMD EPYC)."]}}